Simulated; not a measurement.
{"material": "amorphous SiO₂/largely crystalline HfO₂ with an oxide layer of 75% Mo and 25% Ta", "family": "dipole layers between amorphous silica and largely crystalline hafnia", "design": {"dopant": "Ta", "codopant": "Mo", "share": 75}, "added_cations_1e14_per_cm2": {"Mo": 5.44, "Ta": 1.81}, "method": "Learned potentials made this structure. NEP89 quenched the two films, and PET-MAD relaxed them, and then, with every mass set to 25 u, melted the middle of the stack at 5000 K, held it at 3200 K for 4.5 ps, cooled it to 1400 K in 9 ps and then to 100 K, and relaxed it. r²SCAN at 500 eV (PAW, Γ point, dipole correction) then relaxed it for up to 12 steps, towards 0.12 eV/Å. Atoms tagged 0 stayed where the potentials put them, and those tagged 2 moved as one body. The undoped stacks' and crystalline oxides' values were calculated beforehand in the DFT code, with the same PAW files. A threshold shift is the vacuum step of a blank, which is the same stack with a layer of HfO₂, less this stack's.", "check_against_measurements": "This method missed its check: for six elements, differences between mean shifts were 0.32 V off, where 0.25 was allowed and predicting no change gives 0.44. That supports a large change's direction, and not its size. The other quantities are unchecked. No measured shift was compared for Mo.", "limits": "There is no silicon channel, gate metal or fixed charge, and the layer was put at the interface by hand. The potentials have no explicit long-range electrostatics. PET-MAD's energies favour large dipoles more than r²SCAN's do, so it probably exaggerates differences between layers. The slab's free faces can set its gap. The melt's height is fixed by an assumed volume for each oxide, which the added thickness mostly repeats.", "note": "This is one small glass. Its step scatters from glass to glass by 0.6 to 1.2 V, depending on the layer, so only the mean of many is a prediction. A state's shares are as the DFT code divides it among the atoms, and another division would give other shares.", "zero_of_the_shifts": "The blank only adds HfO₂ to HfO₂, which should shift nothing, yet its vacuum step lies 0.26 ± 0.05 V from that of the stack with no layer, for an unknown cause. So the zero of these shifts is unsure by about that much, and those from the blank were mostly more negative than the measured ones.", "threshold_shift_of_all_cells_V": {"mean": -0.42, "standard_error": 0.08, "cells": 127, "mean_from_the_stack_with_no_layer": -0.156}, "r2SCAN": {"vacuum_step_hafnia_less_silica_eV": -1.298, "slab_gap_eV": 1.858, "highest_filled_state_shares": {"O": 0.97, "Si": 0.0, "Hf": 0.0, "Mo": 0.02, "Ta": 0.0}, "lowest_empty_state_shares": {"O": 0.33, "Si": 0.0, "Hf": 0.02, "Mo": 0.65, "Ta": 0.01}, "threshold_shift_V": 0.008, "largest_force_left_eV_per_angstrom": 0.311, "dopants": {"Mo": {"effective_coordination_number": 4.14, "oxygen_bond_angstrom": 1.805, "share_of_its_oxygens_on_Si": 0.04, "share_of_its_oxygens_on_Hf": 0.4}, "Ta": {"effective_coordination_number": 4.91, "oxygen_bond_angstrom": 1.927, "share_of_its_oxygens_on_Si": 0.1, "share_of_its_oxygens_on_Hf": 0.3}}, "Si_O_Si_bridges": 47, "oxygens_on_one_Si": 2, "O_O_bonds": 0}, "structure_from_the_learned_potentials": {"cell_angstrom": [10.5, 10.5, 30.0], "elements": "O O O Si O Si Si Si Si O O O Si O O Si O O Si O Si O O Si O Si O Si O Si O O O O O Si O O Si O Si O O O O O O Si O O O O O O O Si O Si Si Si Si O Si O O O O O Si O O O O Hf O Hf Hf O O O O O O O O O Hf Hf O O O Hf O Hf O O O O Hf O Hf O O O Hf O Hf Hf O O O O Hf Hf Hf O Hf Hf O Hf O O O Hf Hf Hf O O O Hf O Hf O O O O O O O O Hf O O O Mo O Mo O O Mo Mo O O O O O O Mo Mo Ta O O O O O O O O O O O O O Ta O", "tags": "1010011110010111110000110000100011111101010100100001000111101011010101002212212212222111212111222221221121112122122111121111221212211121211112221111111111111111111111111111111", "positions_angstrom": [[3.418, 5.219, 9.434], [8.64, 5.703, 7.294], [2.052, 9.763, 8.983], [5.654, 4.928, 6.484], [6.681, 10.021, 8.594], [5.324, 0.354, 8.424], [0.708, 4.19, 11.763], [4.42, 4.433, 10.464], [1.863, 4.943, 8.97], [6.353, 4.644, 7.93], [8.553, 8.902, 7.176], [0.859, 2.636, 12.045], [1.719, 0.686, 8.275], [7.754, 1.452, 10.995], [7.914, 6.475, 11.678], [8.819, 0.179, 10.958], [4.592, 0.976, 9.748], [10.315, 0.499, 11.469], [2.967, 1.622, 5.706], [2.766, 3.223, 5.395], [8.082, 9.222, 8.673], [2.188, 3.916, 7.764], [7.936, 7.863, 9.523], [1.17, 1.326, 11.156], [8.873, 7.211, 5.147], [7.969, 4.474, 8.141], [9.904, 9.843, 5.135], [2.728, 4.519, 6.348], [9.75, 4.77, 12.026], [0.227, 0.651, 5.676], [0.451, 7.987, 6.516], [4.494, 1.259, 5.212], [7.388, 3.821, 12.094], [9.076, 10.253, 9.411], [8.355, 4.597, 9.718], [3.25, 8.695, 8.75], [1.318, 1.622, 9.548], [5.98, 8.169, 11.261], [8.563, 2.838, 5.753], [2.69, 0.833, 11.613], [8.208, 5.837, 5.723], [5.788, 3.523, 10.221], [2.876, 1.287, 7.3], [5.368, 1.773, 12.073], [8.455, 3.114, 7.367], [5.592, 3.574, 5.619], [1.684, 4.912, 12.874], [9.53, 8.482, 5.962], [0.432, 0.506, 7.291], [6.58, 5.996, 5.676], [1.726, 0.815, 5.014], [3.657, 7.99, 10.191], [4.114, 5.325, 6.61], [0.811, 6.047, 8.302], [7.326, 1.817, 5.338], [7.564, 7.949, 11.106], [4.176, 7.635, 12.967], [4.025, 1.652, 11.128], [4.598, 7.368, 11.387], [1.43, 6.865, 7.05], [6.616, 2.587, 11.368], [1.761, 5.754, 5.899], [8.308, 4.936, 11.333], [1.047, 4.471, 10.239], [8.563, 4.352, 5.067], [4.825, 5.742, 11.366], [5.712, 1.647, 7.451], [4.383, 9.58, 7.995], [5.797, 2.002, 5.88], [8.245, 9.317, 11.695], [2.737, 7.598, 7.681], [9.898, 2.016, 5.372], [8.18, 3.091, 23.173], [9.654, 10.09, 24.558], [5.649, 6.287, 15.415], [9.656, 3.09, 24.558], [1.816, 8.34, 23.454], [6.81, 8.35, 21.344], [0.45, 4.838, 24.925], [2.93, 6.59, 23.17], [7.202, 9.488, 16.229], [5.65, 6.592, 22.976], [8.508, 1.341, 24.986], [3.257, 4.84, 24.984], [8.178, 6.593, 23.174], [0.856, 9.182, 12.928], [5.181, 3.106, 20.872], [2.681, 8.347, 19.608], [0.449, 8.341, 24.928], [6.698, 6.761, 19.341], [5.649, 10.09, 22.977], [5.544, 10.077, 20.892], [4.253, 4.98, 20.952], [0.097, 6.53, 20.815], [0.403, 3.089, 22.97], [5.698, 1.34, 24.933], [2.932, 3.09, 23.169], [8.509, 8.342, 24.986], [4.403, 3.089, 24.56], [1.253, 10.042, 19.334], [7.067, 1.341, 23.462], [3.256, 1.341, 24.983], [3.956, 6.817, 19.231], [7.376, 4.88, 17.533], [7.068, 4.841, 23.46], [9.4, 1.358, 21.15], [5.376, 6.716, 20.825], [0.009, 10.17, 20.952], [0.4, 10.089, 22.971], [9.014, 3.18, 19.427], [0.401, 6.591, 22.971], [8.51, 4.843, 24.985], [8.085, 8.301, 19.49], [7.065, 8.342, 23.463], [1.819, 4.839, 23.454], [1.527, 1.298, 21.307], [2.899, 5.082, 19.372], [2.692, 1.283, 19.586], [1.502, 4.737, 21.033], [4.4, 10.09, 24.561], [1.544, 8.371, 21.315], [6.749, 1.325, 21.331], [6.485, 3.071, 19.433], [7.908, 4.88, 19.641], [1.818, 1.341, 23.454], [9.654, 6.591, 24.557], [9.491, 8.376, 20.969], [5.698, 4.84, 24.93], [2.505, 1.41, 17.399], [4.401, 6.589, 24.56], [5.653, 3.089, 22.976], [7.897, 1.459, 19.559], [9.45, 4.844, 21.213], [5.853, 3.366, 15.755], [3.256, 8.34, 24.982], [4.222, 8.525, 20.972], [0.449, 1.341, 24.925], [3.772, 10.043, 18.702], [1.468, 6.698, 19.317], [9.17, 6.469, 19.363], [10.476, 3.116, 20.887], [2.928, 10.091, 23.17], [8.178, 10.091, 23.173], [5.697, 8.34, 24.935], [0.065, 9.69, 17.658], [4.199, 8.624, 15.97], [6.917, 0.657, 16.098], [1.577, 3.081, 15.283], [1.767, 9.001, 17.25], [1.237, 9.111, 14.559], [5.855, 4.814, 16.642], [3.48, 3.21, 11.029], [7.566, 1.161, 14.61], [6.798, 10.027, 19.354], [9.888, 3.341, 16.871], [10.464, 0.811, 17.01], [4.986, 0.733, 16.248], [0.924, 2.841, 17.273], [1.677, 4.764, 14.72], [3.452, 10.355, 16.753], [1.777, 4.363, 17.635], [0.328, 5.553, 15.306], [2.393, 10.45, 15.053], [0.923, 2.434, 19.119], [3.505, 3.09, 19.551], [2.112, 7.508, 14.734], [9.33, 8.426, 17.689], [9.322, 10.291, 19.199], [3.305, 5.412, 15.215], [6.733, 4.915, 21.307], [4.252, 1.159, 20.894], [7.695, 1.471, 17.509], [10.269, 9.224, 15.508], [4.086, 7.204, 14.81], [4.505, 4.789, 17.757]]}, "structure_after_r2SCAN": {"cell_angstrom": [10.5, 10.5, 30.0], "elements": "O O O Si O Si Si Si Si O O O Si O O Si O O Si O Si O O Si O Si O Si O Si O O O O O Si O O Si O Si O O O O O O Si O O O O O O O Si O Si Si Si Si O Si O O O O O Si O O O O Hf O Hf Hf O O O O O O O O O Hf Hf O O O Hf O Hf O O O O Hf O Hf O O O Hf O Hf Hf O O O O Hf Hf Hf O Hf Hf O Hf O O O Hf Hf Hf O O O Hf O Hf O O O O O O O O Hf O O O Mo O Mo O O Mo Mo O O O O O O Mo Mo Ta O O O O O O O O O O O O O Ta O", "tags": "1010011110010111110000110000100011111101010100100001000111101011010101002212212212222111212111222221221121112122122111121111221212211121211112221111111111111111111111111111111", "positions_angstrom": [[3.489, 5.191, 9.376], [8.64, 5.703, 7.294], [2.087, 9.772, 8.976], [5.654, 4.928, 6.484], [6.681, 10.021, 8.594], [5.329, 0.353, 8.405], [0.748, 4.218, 11.793], [4.495, 4.402, 10.402], [1.903, 4.961, 8.97], [6.353, 4.644, 7.93], [8.553, 8.902, 7.176], [0.838, 2.644, 11.988], [1.719, 0.686, 8.275], [7.819, 1.432, 10.978], [7.931, 6.465, 11.671], [8.873, 0.152, 10.973], [4.586, 0.948, 9.727], [10.385, 0.429, 11.496], [2.967, 1.622, 5.706], [2.766, 3.223, 5.395], [8.082, 9.222, 8.673], [2.188, 3.916, 7.764], [7.905, 7.868, 9.525], [1.193, 1.329, 11.143], [8.873, 7.211, 5.147], [7.969, 4.474, 8.141], [9.904, 9.843, 5.135], [2.728, 4.519, 6.348], [9.773, 4.777, 12.006], [0.227, 0.651, 5.676], [0.451, 7.987, 6.516], [4.494, 1.259, 5.212], [7.407, 3.813, 12.083], [9.101, 10.222, 9.421], [8.366, 4.592, 9.71], [3.282, 8.714, 8.694], [1.308, 1.626, 9.536], [6.003, 8.172, 11.327], [8.563, 2.838, 5.753], [2.71, 0.849, 11.597], [8.208, 5.837, 5.723], [5.847, 3.452, 10.195], [2.876, 1.287, 7.3], [5.399, 1.729, 12.048], [8.455, 3.114, 7.367], [5.592, 3.574, 5.619], [1.687, 4.894, 12.942], [9.53, 8.482, 5.962], [0.432, 0.506, 7.291], [6.58, 5.996, 5.676], [1.726, 0.815, 5.014], [3.746, 7.986, 10.085], [4.114, 5.325, 6.61], [0.811, 6.047, 8.302], [7.326, 1.817, 5.338], [7.582, 7.941, 11.119], [3.982, 7.581, 12.775], [4.054, 1.649, 11.108], [4.632, 7.343, 11.286], [1.43, 6.865, 7.05], [6.67, 2.544, 11.377], [1.761, 5.754, 5.899], [8.329, 4.928, 11.327], [1.152, 4.552, 10.293], [8.563, 4.352, 5.067], [4.941, 5.731, 11.256], [5.712, 1.647, 7.451], [4.395, 9.599, 7.915], [5.797, 2.002, 5.88], [8.29, 9.296, 11.706], [2.737, 7.598, 7.681], [9.898, 2.016, 5.372], [7.784, 3.024, 22.495], [9.258, 10.023, 23.88], [5.658, 6.212, 14.976], [9.259, 3.023, 23.88], [1.42, 8.273, 22.776], [6.433, 8.267, 20.649], [0.053, 4.771, 24.247], [2.533, 6.523, 22.492], [7.005, 9.688, 15.295], [5.254, 6.525, 22.298], [8.112, 1.274, 24.308], [2.861, 4.773, 24.306], [7.782, 6.526, 22.496], [0.779, 8.575, 12.509], [4.822, 3.041, 20.208], [2.315, 8.254, 18.928], [0.053, 8.274, 24.25], [6.33, 6.662, 18.661], [5.253, 10.023, 22.299], [5.162, 9.995, 20.19], [3.86, 4.906, 20.29], [-0.258, 6.469, 20.138], [0.007, 3.022, 22.292], [5.301, 1.273, 24.255], [2.535, 3.023, 22.491], [8.113, 8.275, 24.308], [4.007, 3.022, 23.882], [0.918, 9.992, 18.667], [6.67, 1.274, 22.784], [2.86, 1.274, 24.305], [3.577, 6.724, 18.544], [7.178, 4.721, 16.921], [6.672, 4.774, 22.782], [9.023, 1.286, 20.501], [4.984, 6.622, 20.146], [-0.356, 10.125, 20.271], [0.004, 10.022, 22.293], [8.691, 3.098, 18.776], [0.005, 6.524, 22.293], [8.114, 4.776, 24.307], [7.681, 8.183, 18.832], [6.668, 8.274, 22.785], [1.422, 4.771, 22.776], [1.14, 1.255, 20.618], [2.533, 4.976, 18.676], [2.362, 1.216, 18.938], [1.128, 4.664, 20.349], [4.004, 10.023, 23.883], [1.158, 8.289, 20.622], [6.372, 1.228, 20.651], [6.162, 2.979, 18.794], [7.581, 4.785, 19.024], [1.421, 1.274, 22.776], [9.258, 6.524, 23.879], [9.117, 8.351, 20.25], [5.302, 4.772, 24.252], [2.238, 1.27, 16.775], [4.005, 6.522, 23.882], [5.256, 3.022, 22.298], [7.551, 1.389, 18.904], [9.087, 4.774, 20.566], [5.595, 3.186, 15.231], [2.86, 8.273, 24.304], [3.851, 8.425, 20.307], [0.052, 1.274, 24.247], [3.513, 9.979, 18.145], [1.099, 6.605, 18.633], [8.806, 6.392, 18.716], [10.132, 3.05, 20.218], [2.532, 10.023, 22.492], [7.781, 10.024, 22.495], [5.3, 8.273, 24.257], [-0.25, 9.633, 16.996], [4.054, 8.461, 15.774], [6.665, 0.85, 15.318], [1.186, 3.031, 14.753], [1.459, 8.88, 16.688], [1.081, 8.73, 14.147], [5.627, 4.653, 16.112], [3.539, 3.212, 11.008], [7.444, 1.475, 13.946], [6.5, 9.948, 18.684], [9.516, 3.28, 16.305], [10.238, 0.783, 16.256], [4.711, 0.671, 15.543], [0.518, 2.608, 16.54], [1.526, 4.85, 14.815], [3.266, 10.263, 16.175], [1.582, 4.246, 16.834], [0.033, 5.565, 15.096], [2.255, 10.098, 14.446], [0.636, 2.461, 18.411], [3.168, 3.008, 18.908], [1.957, 7.157, 14.593], [9.063, 8.343, 17.092], [9.071, 10.361, 18.436], [3.366, 5.287, 15.109], [6.34, 4.836, 20.64], [3.885, 1.09, 20.265], [7.382, 1.454, 16.844], [10.045, 9.115, 14.932], [4.012, 7.055, 14.586], [4.409, 4.657, 17.368]]}, "run_times": ["melt and quench of 2 cells with the learned potential PET-MAD, 64 runs (175 atoms): 2,414 to 6,155 s each on 4 vCPUs (AMD EPYC, Intel Xeon).", "r²SCAN relaxation, 128 runs (175 atoms): 132 to 1,248 s each on 16 vCPUs (AMD EPYC, Intel Xeon).", "HSE06 single point, 4 runs (175 atoms): 655 to 1,782 s each on 16 vCPUs (AMD EPYC, Intel Xeon)."]}